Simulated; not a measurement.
{"subject": "A step of wet etching: the Ge–Ge bond of Ge(GeH₃)(OH)₂–GeH₃, attacked in water by peracetic acid with HF, as an oxidant, with 3 further water molecules", "context": "The cluster is a free molecule that stands for one site of germanium, with no lattice to hold it. The etchant is met in mixtures of HF, H₂O₂ and acetic acid. Clusters and etchants are crossed systematically, so this needn't be a workable etch, and one step's rate isn't a film's etch rate.", "cluster_smiles": "[OH][Ge:1]([OH])([GeH3])[GeH3:2]", "etchant_smiles": "[OH:3][O:4]C(C)=O.F", "numbered_atoms": "1 is the centre, 2 leaves it, and 3 or an atom like it attacks, and parts from 4. Protons on N, O, S and halogens are free to move, so the names are of the starting forms.", "total_charge": 0, "method": {"search": "A learned potential (OrbMol-v2), with a correction for the solvent that we fitted to DFT, searched at random for the complexes, intermediates and saddles, with protons passing directly or by way of the other molecules. It kept only paths on which the named etchant breaks the named bond, though a water may bind the centre too, and which leave the cluster's other bonds whole. So an attack by another of the molecules, on another bond or on a capping group may be faster. Most of that search ran on a quicker network that we taught to copy the potential, which then refined the lowest. All structures are closed shells, so no path by way of radicals, or of the solid's own electrons and holes, was searched.", "structures_and_vibrations": "B3LYP-D4 in PySCF, in a C-PCM continuum of water with SMD's radii (but at least 2 Å for metals), then converged the lowest candidates, followed each saddle downhill to both its ends by relaxations in short steps, and gave the vibrations, by differences of its forces. Its basis is def2-SVP on H to F, and def2-TZVP on heavier atoms without the main groups' f functions, with diffuse functions on N, chalcogens and halogens. Every structure, vibration and energy here is from DFT or beyond. ", "energies": "Final energies are single points by PySCF, in the def2-TZVPD basis with density fitting, in SMD's continuum of water at 25 °C, with SMD18's radii for Br and I and at least 2 Å for each metal. Elements past Kr have def2's scalar-relativistic core potentials, and there is no other relativity, no spin–orbit coupling and no counterpoise correction. The second continuum is C-PCM, with 1.2 times the van der Waals radii (1.32 Å for H, and at least 2.4 Å for metals) and no surface tensions. The values in a vacuum are on the same structures. There most ions with two or more negative charges don't bind their last electrons, which only the basis holds in. CCSD(T) is a composite estimate of its basis limit in a vacuum, with ωB97M-V's solvation energy added: Hartree–Fock in quadruple zeta, MP2's correlation extrapolated from triple and quadruple zeta (both by PySCF), and Psi4's DLPNO-CCSD(T) less its local MP2 in triple zeta, with its normal cut-offs, but for a tight one on pairs and looser ones on triples. The bases are jun-cc-pV(n+d)Z for H, B to F and Al to Cl, cc-pwCVnZ for the d block, and aug-cc-pwCVnZ less its highest diffuse shell for the heavier p block, with core potentials from Cu on. The d block's outer cores and the heavier p block's d shells are correlated, and other cores are frozen. On 14 small reactions of ours, the local approximation was 0.014 eV (0.6% of their mean size) from canonical CCSD(T) on average, and at most 0.04 eV (3%), and bound every complex a little too weakly.", "charges_and_bond_orders": "Charges, Wiberg's bond orders (both in intrinsic atomic orbitals) and frontier levels are ωB97M-V's in SMD. Atoms are numbered by their lines in that point's own structure, and angles are in degrees.", "free_energies": "A free energy adds to each method's energy the zero-point and thermal terms of a rigid rotor and harmonic oscillator, with Grimme's free-rotor entropy for soft modes, at 1 mol/L. Each state is the lowest arrangement that was found for it, with no symmetry number or entropy of conformers, so values are for one bond. Changes of conformer and of hydrogen bonds, the moves of protons away from an intermediate's centre or within the reactants' and products' complexes, and a metal's uptake of water are all taken to be fast.", "barriers_and_rates": "The barrier is the largest rise in free energy along the path, from the separate reactants, their complex, or any intermediate that is reached before that rise's top. B3LYP-D4, with estimated thermal terms, judges which minima off the path are so reached. But where such a minimum seemed deep enough to raise the barrier, and its way in lay within about 30 kJ/mol of that top, ωB97M-V at 25 °C settles it for all methods. Every method's barrier is along the path that is lowest by ωB97M-V, which needn't be its own lowest. Rates are Eyring's, with no tunnelling or recrossing. The continuum is that of pure water at 25 °C at every temperature, which is a rough stand-in for a hot or concentrated bath, and its own entropy is counted in the energy. Bringing molecules together costs a gas's entropy here, so a barrier from the separate reactants probably grows too fast with temperature, by roughly 15 kJ/mol in 100 K, and these rates give no reliable activation energy."}, "known_errors": "These calculations missed their check against measurements, in every method. On 31 measured rates of molecules in water, ωB97M-V's barriers are 13 kJ/mol (17%) off on average, which is over a hundredfold in rate. It orders 49 of 53 clearly different pairs of molecules' rates rightly, but its differences are about as far off as the measured ones are large. Against 19 etch rates of Si, Ge and their compounds, each taken as one site's barrier, it's 27 kJ/mol (30%) off, and orders only 16 of 21 clear pairs rightly, so it doesn't predict selectivities. Its 22 activation energies are 30 kJ/mol (51%) too low on average. No molecule tested an oxidation, fluoride's attack on Si, or any bond of Si or Ge but Si–O, and nothing tested HfO₂, ZrO₂, a low-k film or any III–V compound but AlN. For bonds of Ge, ωB97M-V rightly makes SiGe slower than Si in TMAH, but with a barrier 40 kJ/mol (46%) too high. That of Ge in H₂O₂ is 57 (83%) too high, which wrongly makes it slower than Si there, though it really etches far faster. In our oxidations by peroxides, ωB97M-V is on average 14 kJ/mol (about 12% of the barrier) above CCSD(T) at 100 highest saddles whose O–O is over 1.7 Å, by up to 49, but on average level with it at 292 shorter ones. So a barrier with a long O–O is probably too high, and its choice between two mechanisms with unlike O–O lengths is unreliable. The products' complex is the lowest oxidised form that was found, which may lie further steps beyond the last saddle. In our own tests, three new searches in place of the one, with an earlier and less thorough way of following them up, moved 102 barriers by 4 kJ/mol (6%) on average, 13 of them by over 10, and by at most 26. Converging and vibrating the structures again in a triple-zeta basis on every atom moved 21 smaller cases' barriers by 1.2 kJ/mol (1.4%) on average, and by at most 4. The forces leave out the grid's response. Adding it, on a finer grid, moved 34 structures' free energies by 0.3 kJ/mol on average (0.4% of a typical barrier), and by at most 3.", "separate_reactants": {"about": "The zero of every level is the cluster alone at 1 mol/L, and the etchant together with its waters at 1 mol/L, each in the continuum. That leaves out the coming together of C₂H₄O₃ and HF from a dilute bath, whose free energy is +7 kJ/mol by ωB97M-V at 1 mol/L, from three waters round each.", "cluster": {"centre": "Ge2", "centre's_charge": 0.92, "centre's_neighbours": [{"atoms": "Ge2–Ge5", "group": "GeH₃, which leaves", "length_ang": 2.448, "bond_order": 0.93, "charge": 0.25}, {"atoms": "Ge2–O1", "group": "OH", "length_ang": 1.833, "bond_order": 0.74, "charge": -0.89, "hydrogen_bonds_accepted": 0, "angle_from_the_leaving_atom": 109}, {"atoms": "Ge2–O3", "group": "OH", "length_ang": 1.833, "bond_order": 0.74, "charge": -0.89, "hydrogen_bonds_accepted": 0, "angle_from_the_leaving_atom": 109}, {"atoms": "Ge2–Ge4", "group": "GeH₃", "length_ang": 2.439, "bond_order": 0.95, "charge": 0.28, "angle_from_the_leaving_atom": 123}], "highest_filled_eV": -9.224, "lowest_empty_eV": 0.907}, "etchant_with_its_waters": {"molecules": "C₂H₄O₃ + HF + 3 H₂O", "highest_filled_eV": -11.069}}, "mechanism": "oxidation in several steps", "lowest_path_found": [{"point": "the reactants' complex", "molecules": "Ge₃H₈O₂ + C₂H₄O₃ + HF + 3 H₂O", "free_energy_at_25_C_kJ_per_mol": {"ωB97M-V": 8.7, "PBE0-D3(BJ)": 2.3, "r²SCAN-D4": 1.7, "LC-ωPBE-D3(BJ)": 7.2, "ωB97M-V in C-PCM": 11.7}, "energy_without_thermal_terms_by_ωB97M-V_kJ_per_mol": -55.3, "centre": "Ge2", "centre's_charge": 0.89, "centre's_neighbours": [{"atoms": "Ge2–Ge5", "group": "GeH₃, which leaves", "length_ang": 2.441, "bond_order": 0.94, "charge": 0.28}, {"atoms": "Ge2–O1", "group": "OH", "length_ang": 1.843, "bond_order": 0.71, "charge": -0.83, "hydrogen_bonds_accepted": 1, "angle_from_the_leaving_atom": 109}, {"atoms": "Ge2–O3", "group": "OH", "length_ang": 1.832, "bond_order": 0.74, "charge": -0.85, "hydrogen_bonds_accepted": 1, "angle_from_the_leaving_atom": 104}, {"atoms": "Ge2–Ge4", "group": "GeH₃", "length_ang": 2.443, "bond_order": 0.94, "charge": 0.28, "angle_from_the_leaving_atom": 125}]}, {"point": "held point 1", "what": "No lower saddle was found for this part, in which Ge2–O6 forms. In its place this is the structure relaxed with Ge2–O6 held apart, from which DFT falls to the bonded side when it's let go.", "force_left_on_that_bond_eV_per_ang": 0.07, "free_energy_at_25_C_kJ_per_mol": {"ωB97M-V": 55.3, "PBE0-D3(BJ)": 53.4, "r²SCAN-D4": 54.6, "LC-ωPBE-D3(BJ)": 50.7, "ωB97M-V in C-PCM": 75.4}, "energy_without_thermal_terms_by_ωB97M-V_kJ_per_mol": 14.4, "centre": "Ge2", "centre's_charge": 0.88, "centre's_neighbours": [{"atoms": "Ge2–Ge5", "group": "GeH₃, which leaves", "length_ang": 2.451, "bond_order": 0.94, "charge": 0.29}, {"atoms": "Ge2–O1", "group": "OH₂", "length_ang": 1.94, "bond_order": 0.55, "charge": -0.68, "hydrogen_bonds_accepted": 0, "angle_from_the_leaving_atom": 100}, {"atoms": "Ge2–O3", "group": "OH", "length_ang": 1.802, "bond_order": 0.81, "charge": -0.88, "hydrogen_bonds_accepted": 0, "angle_from_the_leaving_atom": 114}, {"atoms": "Ge2–Ge4", "group": "GeH₃", "length_ang": 2.443, "bond_order": 0.95, "charge": 0.3, "angle_from_the_leaving_atom": 127}, {"atoms": "Ge2–O6", "group": "O(O)", "length_ang": 3.458, "bond_order": 0, "charge": -0.49, "hydrogen_bonds_accepted": 2, "angle_from_the_leaving_atom": 73}], "other_imaginary_modes_counted_as_real_per_cm": ["1i"]}, {"point": "intermediate 1", "what": "an adduct", "molecules": "Ge₃C₂H₁₂O₅ + HF + 3 H₂O", "free_energy_at_25_C_kJ_per_mol": {"ωB97M-V": 20.7, "PBE0-D3(BJ)": 21.8, "r²SCAN-D4": 17.6, "LC-ωPBE-D3(BJ)": 25.5, "ωB97M-V in C-PCM": 20.4}, "energy_without_thermal_terms_by_ωB97M-V_kJ_per_mol": -40.5, "centre": "Ge2", "centre's_charge": 0.86, "centre's_neighbours": [{"atoms": "Ge2–Ge5", "group": "GeH₃, which leaves", "length_ang": 2.449, "bond_order": 0.93, "charge": 0.29}, {"atoms": "Ge2–O1", "group": "OH", "length_ang": 1.881, "bond_order": 0.63, "charge": -0.75, "hydrogen_bonds_accepted": 2, "angle_from_the_leaving_atom": 113}, {"atoms": "Ge2–O3", "group": "OH₂", "length_ang": 2.193, "bond_order": 0.32, "charge": -0.73, "hydrogen_bonds_accepted": 0, "angle_from_the_leaving_atom": 90}, {"atoms": "Ge2–Ge4", "group": "GeH₃", "length_ang": 2.45, "bond_order": 0.93, "charge": 0.28, "angle_from_the_leaving_atom": 134}, {"atoms": "Ge2–O6", "group": "O(O)", "length_ang": 2.0, "bond_order": 0.49, "charge": -0.53, "hydrogen_bonds_accepted": 0, "angle_from_the_leaving_atom": 87}]}, {"point": "saddle 1", "what": "Between the two ends of its descents, Ge2–O7 forms, Ge5–O6 forms, Ge2–Ge5 breaks and O6–O7 breaks.", "unstable_mode_per_cm": "492i", "that_mode_mostly_changes": ["O6–O7", "Ge5–O6"], "free_energy_at_25_C_kJ_per_mol": {"ωB97M-V": 95.2, "PBE0-D3(BJ)": 74.0, "r²SCAN-D4": 43.6, "LC-ωPBE-D3(BJ)": 117.5, "ωB97M-V in C-PCM": 93.8}, "energy_without_thermal_terms_by_ωB97M-V_kJ_per_mol": 36.7, "centre": "Ge2", "centre's_charge": 0.98, "centre's_neighbours": [{"atoms": "Ge2–Ge5", "group": "GeH₃(O), which leaves", "length_ang": 2.575, "bond_order": 0.66, "charge": 0.36}, {"atoms": "Ge2–O1", "group": "OH", "length_ang": 1.86, "bond_order": 0.65, "charge": -0.76, "hydrogen_bonds_accepted": 2, "angle_from_the_leaving_atom": 115}, {"atoms": "Ge2–O3", "group": "OH₂", "length_ang": 2.064, "bond_order": 0.4, "charge": -0.71, "hydrogen_bonds_accepted": 0, "angle_from_the_leaving_atom": 91}, {"atoms": "Ge2–Ge4", "group": "GeH₃", "length_ang": 2.44, "bond_order": 0.93, "charge": 0.3, "angle_from_the_leaving_atom": 131}, {"atoms": "Ge2–O6", "group": "O(Ge)(O)", "length_ang": 1.898, "bond_order": 0.63, "charge": -0.54, "hydrogen_bonds_accepted": 0, "angle_from_the_leaving_atom": 64}, {"atoms": "Ge2–O7", "group": "O(C)(O)", "length_ang": 3.251, "bond_order": 0.07, "charge": -0.39, "hydrogen_bonds_accepted": 0, "angle_from_the_leaving_atom": 89}], "other_changing_bonds": [{"atoms": "Ge5–O6", "length_ang": 2.427, "bond_order": 0.24}, {"atoms": "O6–O7", "length_ang": 1.728, "bond_order": 0.62}]}, {"point": "the products' complex", "molecules": "Ge₃H₈O₃ + C₂H₄O₂ + HF + 3 H₂O", "free_energy_at_25_C_kJ_per_mol": {"ωB97M-V": -370.6, "PBE0-D3(BJ)": -360.5, "r²SCAN-D4": -363.7, "LC-ωPBE-D3(BJ)": -373.5, "ωB97M-V in C-PCM": -366.1}, "energy_without_thermal_terms_by_ωB97M-V_kJ_per_mol": -436.7, "centre": "Ge2", "centre's_charge": 1.34, "centre's_neighbours": [{"atoms": "Ge2–Ge5", "group": "GeH₃(O), which leaves", "length_ang": 3.252, "bond_order": 0, "charge": 0.82}, {"atoms": "Ge2–O1", "group": "OH", "length_ang": 1.816, "bond_order": 0.7, "charge": -0.85, "hydrogen_bonds_accepted": 1}, {"atoms": "Ge2–O3", "group": "OH", "length_ang": 1.813, "bond_order": 0.73, "charge": -0.85, "hydrogen_bonds_accepted": 1}, {"atoms": "Ge2–Ge4", "group": "GeH₃", "length_ang": 2.436, "bond_order": 0.9, "charge": 0.27}, {"atoms": "Ge2–O6", "group": "O(Ge)", "length_ang": 1.775, "bond_order": 0.81, "charge": -0.94, "hydrogen_bonds_accepted": 0}]}], "barrier": {"at_25_C_kJ_per_mol": {"ωB97M-V": 95.2, "PBE0-D3(BJ)": 74.0, "r²SCAN-D4": 54.6, "LC-ωPBE-D3(BJ)": 117.5, "ωB97M-V in C-PCM": 93.8}, "range_over_the_methods_kJ_per_mol": 62.9, "that_range_as_percent_of_ωB97M-V's_barrier": 66, "by_ωB97M-V_it_runs": "from the separate reactants to saddle 1", "its_parts_by_ωB97M-V_kJ_per_mol": {"energy_in_a_vacuum": 6.6, "the_continuum": 30.2, "zero_point_energy": 2.7, "thermal_enthalpy": 0.5, "minus_T_times_entropy": 55.2}, "the_same_rise_by_the_structures'_B3LYP-D4_kJ_per_mol": 55.4}, "rates": [{"celsius": 25, "barrier_by_ωB97M-V_kJ_per_mol": 95.2, "log10_of_the_rate_per_second_with_1_mol_per_L_of_etchant_with_its_parts_together": {"ωB97M-V": -3.9, "PBE0-D3(BJ)": -0.2, "r²SCAN-D4": 3.2, "LC-ωPBE-D3(BJ)": -7.8, "ωB97M-V in C-PCM": -3.6}}, {"celsius": 80, "barrier_by_ωB97M-V_kJ_per_mol": 106.0, "log10_of_the_rate_per_second_with_1_mol_per_L_of_etchant_with_its_parts_together": {"ωB97M-V": -2.8, "PBE0-D3(BJ)": 0.3, "r²SCAN-D4": 3.5, "LC-ωPBE-D3(BJ)": -6.1, "ωB97M-V in C-PCM": -2.6}}], "net_reaction": {"about": "That bond's reaction with the neutral reagent, between separate molecules in the continuum with no explicit water, each at 1 mol/L but for water, which is pure. The path's own products may differ from these, as by taking up water. Against eight measured equilibria, ωB97M-V's net reactions are 28 kJ/mol (109%) too favourable for the four in which HF replaces a borate's OH, and 6 (47%) off on average for the rest.", "smiles": "CC(=O)OO + [OH][Ge]([OH])([GeH3])[GeH3] >> CC(=O)O + [OH][Ge]([OH])([GeH3])[O][GeH3]", "free_energy_at_25_C_kJ_per_mol": {"ωB97M-V": -381.5, "PBE0-D3(BJ)": -363.2, "r²SCAN-D4": -367.1, "LC-ωPBE-D3(BJ)": -381.4, "CCSD(T)": -386.4, "ωB97M-V in C-PCM": -375.4}, "energy_without_thermal_terms_by_ωB97M-V_kJ_per_mol": -385.6}, "other_saddles_or_held_points": {"about": "These are the structures' own B3LYP-D4 energies, with no thermal terms, above the reactants' complex. None is on the paths above.", "list": [{"between": ["the reactants' complex", "an adduct"], "is_a_saddle": true, "energy_kJ_per_mol": 38.6, "changing_bonds_ang": ["Ge–O 2.85", "O–H 1.26", "O–H 1.16"]}]}, "starts_in_the_search": 6406, "doubts": ["Some of these results are doubtful; see the notes after them."], "series": ["Ge–GeH₃, with OH or GeH₃ on the centre, in which what changes is the number of GeH₃ groups on the centre", "Ge(GeH₃)–GeH₃, with H or OH on the centre, in which what changes is the number of OH groups on the centre", "Ge(GeH₃)–GeH₃, with OH or F on the centre, in which what changes is the number of F groups on the centre", "M(OH)₂ with two M′H₃ groups, one of which leaves, in which what changes is the elements M and M′", "Ge(GeH₃)(OH)₂–GeH₃ with each etchant"], "structures_ang": {"the separate cluster": ["O -1.349 -1.132 1.211", "Ge -0.415 0.057 0.174", "O -1.645 1.314 -0.341", "Ge 1.050 1.229 1.732", "Ge 0.430 -1.097 -1.813", "H -1.805 -1.797 0.670", "H -2.152 1.022 -1.116", "H 0.211 1.858 2.860", "H 2.054 0.228 2.332", "H 1.812 2.332 0.977", "H 1.154 -0.086 -2.721", "H 1.410 -2.206 -1.389", "H -0.755 -1.722 -2.577"], "the reactants' complex": ["O 0.974 1.407 -0.333", "Ge 2.285 0.112 -0.377", "O 1.424 -1.428 0.117", "Ge 2.885 0.010 -2.743", "Ge 3.859 0.536 1.441", "O -0.996 1.245 -1.993", "O -2.026 1.713 -1.118", "C -2.650 0.727 -0.449", "C -3.689 1.275 0.477", "O -2.371 -0.451 -0.580", "F -0.220 1.378 2.119", "O -0.055 -0.980 2.293", "O -0.399 -1.962 -1.856", "O -2.452 -2.080 1.682", "H 0.566 1.491 0.559", "H 0.788 -1.707 -0.592", "H 1.599 -0.164 -3.573", "H 3.593 1.315 -3.148", "H 3.824 -1.186 -2.978", "H 4.970 -0.528 1.415", "H 3.101 0.467 2.779", "H 4.474 1.934 1.258", "H -0.180 1.299 -1.378", "H -4.610 0.686 0.361", "H -3.883 2.339 0.296", "H -3.321 1.139 1.506", "H -0.172 0.309 2.221", "H 0.504 -1.224 1.499", "H -0.945 -1.397 2.133", "H -0.012 -1.549 -2.644", "H -1.079 -1.326 -1.547", "H -2.611 -1.554 0.869", "H -3.175 -1.843 2.283"], "held point 1": ["O 2.375 -1.552 -0.732", "Ge 0.958 -0.244 -0.943", "O -0.453 -1.250 -0.449", "Ge 0.906 0.051 -3.368", "Ge 1.643 1.421 0.720", "O -1.865 1.563 -0.094", "O -1.966 1.946 1.283", "C -1.863 0.927 2.136", "C -1.962 1.390 3.559", "O -1.698 -0.235 1.794", "F -1.707 3.624 -1.225", "O -4.122 0.189 -0.747", "O 2.108 -3.528 -2.383", "O 2.627 -2.173 1.773", "H 2.305 -2.357 -1.351", "H -1.783 2.674 -0.679", "H 0.541 -1.297 -4.013", "H 2.291 0.520 -3.843", "H -0.161 1.108 -3.692", "H 1.172 0.955 2.106", "H 1.037 2.783 0.361", "H 3.179 1.490 0.675", "H -0.925 -0.851 0.319", "H -2.209 2.456 3.631", "H -0.992 1.201 4.046", "H -2.724 0.787 4.074", "H 2.297 -1.405 2.268", "H -3.316 0.714 -0.506", "H -4.751 0.845 -1.081", "H 1.580 -3.180 -3.121", "H 2.946 -3.808 -2.786", "H 2.486 -1.860 0.231", "H 2.047 -2.905 2.037"], "intermediate 1": ["O 0.704 -0.109 0.763", "Ge -0.873 0.244 -0.200", "O -1.256 -1.907 -0.010", "Ge -0.584 -0.036 -2.616", "Ge -2.792 0.699 1.253", "O -0.470 2.201 -0.119", "O 0.440 2.689 -1.125", "C 1.727 2.695 -0.749", "C 2.592 3.353 -1.780", "O 2.122 2.221 0.305", "F 2.284 -1.790 0.072", "O 0.583 -3.387 -1.335", "O 0.044 -0.599 3.410", "O -1.327 -2.789 2.528", "H 1.221 0.731 0.785", "H -1.295 -2.254 0.925", "H 0.920 -0.150 -2.919", "H -1.175 1.187 -3.336", "H -1.306 -1.314 -3.075", "H -3.806 1.551 0.471", "H -3.445 -0.619 1.698", "H -2.299 1.483 2.483", "H -0.617 -2.487 -0.505", "H 2.960 4.302 -1.358", "H 3.460 2.707 -1.976", "H 2.044 3.554 -2.708", "H 1.596 -1.082 0.356", "H 1.339 -2.897 -0.948", "H 0.575 -3.139 -2.273", "H -0.557 0.117 3.667", "H 0.320 -0.372 2.491", "H -2.239 -2.790 2.857", "H -0.892 -2.015 2.966"], "saddle 1": ["O 0.828 -0.324 0.363", "Ge -0.797 -0.018 -0.487", "O -1.405 -1.921 0.033", "Ge -0.714 -0.405 -2.894", "Ge -2.628 1.015 1.001", "O -0.725 1.863 -0.245", "O 0.373 2.975 -0.984", "C 1.593 2.896 -0.546", "C 2.486 4.003 -1.061", "O 2.025 2.029 0.225", "F 2.293 -2.103 -0.315", "O 0.228 -3.778 -0.910", "O 0.522 -0.719 3.096", "O -1.630 -2.296 2.625", "H 1.314 0.551 0.364", "H -1.516 -2.085 1.024", "H 0.356 0.537 -3.471", "H -2.093 -0.067 -3.482", "H -0.355 -1.873 -3.174", "H -3.477 2.111 0.343", "H -3.519 -0.232 1.216", "H -2.055 1.464 2.353", "H -0.809 -2.649 -0.328", "H 2.706 4.675 -0.217", "H 3.433 3.565 -1.407", "H 2.013 4.578 -1.867", "H 1.669 -1.330 -0.033", "H 1.074 -3.297 -0.783", "H 0.108 -3.822 -1.872", "H 1.301 -1.191 3.425", "H 0.694 -0.575 2.136", "H -2.425 -1.843 2.945", "H -0.869 -1.735 2.926"], "the products' complex": ["O 0.764 -0.457 -0.536", "Ge -0.996 -0.519 -0.983", "O -1.856 -1.079 0.512", "Ge -1.436 -1.890 -2.948", "Ge -0.883 2.522 -2.130", "O -1.482 1.187 -1.045", "O 0.561 2.276 1.652", "C 1.496 2.567 0.905", "C 2.192 3.896 0.949", "O 1.965 1.753 -0.016", "F 1.097 -1.519 3.310", "O 1.360 -2.708 0.843", "O -1.225 -3.786 0.485", "O -0.578 0.023 2.616", "H 1.440 0.882 -0.110", "H -1.762 -2.057 0.593", "H -1.050 -3.336 -2.599", "H -0.578 -1.356 -4.103", "H -2.932 -1.788 -3.278", "H -0.441 3.649 -1.187", "H 0.277 1.968 -2.972", "H -2.086 2.929 -2.996", "H -1.095 -0.403 1.878", "H 1.890 4.463 1.837", "H 3.283 3.755 0.932", "H 1.918 4.461 0.043", "H 1.049 -1.276 -0.043", "H 1.342 -2.370 1.763", "H 0.502 -3.174 0.738", "H -1.571 -4.462 1.089", "H -1.379 -4.137 -0.408", "H -0.143 0.812 2.203", "H 0.358 -0.825 3.007"]}, "notes_on_the_results": {"doubts": ["The structures' own method gives a barrier 40 kJ/mol lower, so ωB97M-V's own saddle may lie elsewhere."]}, "run_times": ["search by a learned potential (OrbMol-v2) plus a model of solvation (33 atoms): 926 s on 32 vCPUs (AMD EPYC).", "convergence of saddles, with the descents to their ends, by B3LYP-D4 in C-PCM water, in PySCF, 8 runs (33 atoms): 121 to 4,737 s each on 16 vCPUs (AMD EPYC, Intel Xeon).", "relaxation of the lowest candidates by B3LYP-D4 in C-PCM water, in PySCF, 3 runs (33 atoms): 668 to 866 s each on 16 vCPUs (AMD EPYC, Intel Xeon).", "vibrations by B3LYP-D4 in C-PCM water, in PySCF, 5 runs (33 atoms): 1,429 to 2,321 s each on 32 vCPUs (AMD EPYC, Intel Xeon).", "search by a learned potential (OrbMol-v2) plus a model of solvation, 3 runs (13 to 20 atoms): 85 to 1,059 s each on 16 vCPUs (AMD EPYC, Intel Xeon).", "relaxation of the lowest candidates by B3LYP-D4 in C-PCM water, in PySCF, 4 runs (8 to 20 atoms): 30 to 468 s each on 4 vCPUs (AMD EPYC).", "vibrations by B3LYP-D4 in C-PCM water, in PySCF, 3 runs (13 to 20 atoms): 180 to 291 s each on 16 vCPUs (AMD EPYC, Intel Xeon).", "search by a learned potential (OrbMol-v2) plus a model of solvation, 2 runs (8 to 9 atoms): 22 to 279 s each on 4 vCPUs (AMD EPYC).", "vibrations by B3LYP-D4 in C-PCM water, in PySCF, 2 runs (8 to 9 atoms): 50 to 58 s each on 4 vCPUs (AMD EPYC).", "relaxation of the lowest candidates by B3LYP-D4 in C-PCM water, in PySCF (14 atoms): 228 s on 8 vCPUs (AMD EPYC).", "def2-TZVPD single points in PySCF, in four functionals in SMD water, and in ωB97M-V also in C-PCM and a vacuum, 5 runs (33 atoms): 1,411 to 1,862 s each on 8 vCPUs (AMD EPYC, Intel Xeon).", "def2-TZVPD single points in PySCF, in four functionals in SMD water, and in ωB97M-V also in C-PCM and a vacuum, 5 runs (8 to 20 atoms): 44 to 372 s each on 4 vCPUs (AMD EPYC)."]}